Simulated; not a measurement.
{"material": "amorphous Ta₅₈Ti₃₅Nb₇ oxide", "family": "optical oxide films and glasses", "design": {"base": "Ta", "second": "Ti", "second_percent": 35, "third": "Nb", "third_percent": 7, "fourth": null, "fourth_percent": 0}, "nominal_atomic_percent": {"Nb": 2.11, "O": 69.92, "Ta": 17.44, "Ti": 10.53}, "method": "One cell of this glass, which learned potentials quenched from the melt and DFT then relaxed. One cell's values scatter about the glass's. Springs kept the hot anions from pairing. So fast a quench leaves more disorder than a real glass has, and the composition may really crystallise or unmix. VASP then calculated the cells in r²SCAN+rVV10 at one k-point, without spin. A cell counts as relaxed if no force is over 0.15 eV/Å. A learned potential proposes how the ions follow a strain or a field, and directions in which it slides are pinned. That can leave one cell's modulus a fifth too high. The moduli are Voigt's averages, an upper bound. Neighbours are counted within 1.32 times the cation's usual distance to its three nearest anions, and their means are over the cations. The mean bond length averages each kind of bond's median. The formation energy is from the elements' crystals and molecules, whose runs had their own cutoff and k-meshes, with no correction. The electrons' responses are plain r²SCAN's. The spectrum is of independent electrons on a finer mesh, with the empty bands raised by HSE06's shift. Tauc's line is fitted where α is 30,000 to 200,000 per cm, and no gap is given where it ends well below the cells' lowest transitions. The index is at 633 nm, from ε∞ in a finite field, with that spectrum's dispersion.", "check_against_measurements": {"summary": "Against measurements on dense films and bulk glasses of oxides and oxynitrides, this method's mean error, and its root-mean-square error in a change, were: density 1% low and 5% (45 cases); Young's modulus 18% low and 21% (29 cases); index 1% high and 3% (34 cases); dielectric constant κ 3% low and 37% (76 cases); Tauc gap 13% low and 23% (31 cases, and 1 with no value). Over amorphous materials of all sorts, they were 1% high and 2% for 50 bond lengths, and 1% high and 13% for 53 coordination numbers. No formation energy or thermal conductivity was compared.", "properties": {"density": {"bar": "met", "least_change_taken_as_resolved": "12%"}, "Young's modulus": {"bar": "missed, with an error in a change of 21% (23% among films), against a bar of 11% and 64% for predicting no change", "least_change_taken_as_resolved": "26%"}, "refractive index": {"bar": "missed, with an error in a change of 4.1% among films, against a bar of 3.5% and 19% for predicting no change", "least_change_taken_as_resolved": "7%"}, "dielectric constant κ": {"bar": "missed, with an error in a change of 37% (45% among films), against a bar of 15% and 90% for predicting no change", "least_change_taken_as_resolved": "57%"}, "Tauc gap": {"bar": "missed, with an error in a change of 23%, against a bar of 9% and 39% for predicting no change", "least_change_taken_as_resolved": "26%"}, "mean bond length": {"bar": "missed, with an error in a change of 2.7% among films, against a bar of 2% and 22% for predicting no change", "least_change_taken_as_resolved": "4%"}, "mean coordination number": {"bar": "missed, with an error in a change of 13% (15% among films), against a bar of 10% and 69% for predicting no change", "least_change_taken_as_resolved": "17%"}}}, "atoms_in_the_cell": {"Nb": 2, "O": 72, "Ta": 18, "Ti": 11}, "density_g_per_cm3": 6.266, "youngs_modulus_gpa": 89.574, "mean_coordination": 5.548, "mean_bond_length_angstrom": 1.94, "formation_energy_ev_per_atom": -3.082, "static_dielectric_constant": 20.294, "refractive_index": 2.187, "tauc_gap_ev": 4.297, "bulk_modulus_gpa": 70.962, "shear_modulus_gpa": 34.729, "electronic_dielectric_constant": 4.558, "hse06_gap_between_levels_at_gamma_ev": 4.388, "failures": [], "structure_from_the_learned_potential": {"cubic_cell_side_angstrom": 11.179, "positions_angstrom": {"Nb": [[5.805, 3.749, 9.13], [6.489, 2.041, 0.596]], "O": [[7.694, 5.627, 3.649], [5.74, 1.309, 5.055], [4.088, 4.857, 9.159], [3.947, 6.735, 5.649], [7.304, 5.018, 8.798], [5.176, 7.192, 7.968], [6.807, 10.787, 8.064], [7.466, 9.641, 10.548], [2.07, 9.639, 8.673], [1.924, 4.544, 4.324], [4.013, 9.163, 6.72], [0.503, 6.574, 4.896], [8.177, 1.19, 0.765], [2.553, 7.05, 8.114], [9.912, 10.356, 7.745], [0.829, 2.789, 6.199], [7.704, 3.125, 6.025], [6.447, 8.622, 5.657], [11.005, 8.104, 8.485], [3.478, 0.801, 8.491], [1.288, 5.093, 9.685], [4.188, 4.856, 2.578], [8.69, 7.933, 0.959], [2.309, 4.701, 6.833], [0.251, 1.009, 9.808], [0.358, 7.481, 11.029], [5.692, 4.123, 4.435], [0.825, 0.491, 7.439], [5.333, 4.573, 7.124], [2.161, 2.77, 8.694], [10.119, 4.227, 5.029], [2.81, 8.538, 4.068], [7.961, 10.562, 3.868], [9.919, 2.767, 11.017], [1.065, 8.767, 6.047], [7.417, 3.05, 10.198], [8.177, 8.252, 8.277], [10.09, 9.99, 10.522], [4.73, 10.352, 4.167], [3.312, 7.895, 10.458], [5.042, 3.255, 10.782], [0.329, 0.948, 1.223], [6.303, 6.483, 1.393], [9.693, 5.587, 9.86], [6.683, 3.68, 1.686], [1.155, 3.567, 2.031], [7.96, 2.034, 3.66], [2.591, 1.347, 3.343], [8.935, 8.109, 4.205], [5.746, 2.225, 8.044], [2.678, 5.434, 0.55], [3.79, 2.476, 5.906], [5.685, 7.198, 3.83], [9.56, 1.284, 6.275], [11.143, 10.032, 4.335], [2.459, 2.606, 11.146], [10.701, 1.847, 3.761], [5.741, 0.796, 10.501], [4.681, 9.741, 9.479], [2.69, 0.256, 5.875], [5.37, 9.154, 1.025], [8.944, 0.768, 9.391], [11.042, 5.59, 7.354], [7.609, 6.293, 6.402], [9.683, 10.42, 1.657], [10.94, 8.391, 2.489], [5.791, 1.091, 2.119], [2.457, 8.92, 1.309], [1.696, 6.724, 2.509], [6.586, 7.174, 10.074], [9.896, 3.06, 8.338], [2.964, 11.154, 11.046]], "Ta": [[1.027, 8.177, 4.1], [2.314, 1.911, 6.984], [5.858, 3.125, 5.93], [9.299, 2.536, 4.913], [0.575, 9.582, 7.58], [2.343, 4.952, 2.554], [6.979, 6.792, 8.168], [0.637, 4.791, 5.759], [4.619, 8.579, 5.009], [9.982, 0.732, 0.121], [9.605, 9.718, 3.419], [8.259, 10.057, 8.943], [3.71, 5.819, 7.225], [7.399, 7.171, 4.765], [0.026, 6.301, 9.067], [6.104, 5.119, 2.706], [6.804, 8.062, 0.446], [10.299, 1.227, 8.051]], "Ti": [[6.73, 0.699, 3.625], [3.776, 9.544, 0.152], [3.591, 8.599, 8.42], [0.971, 1.875, 2.651], [9.109, 3.774, 9.824], [3.779, 0.773, 4.628], [10.274, 8.704, 0.688], [5.22, 0.275, 8.893], [2.742, 4.191, 10.29], [2.076, 7.326, 0.562], [2.169, 1.236, 10.017]]}}, "structure_relaxed_by_dft": {"cubic_cell_side_angstrom": 11.072, "positions_angstrom": {"Nb": [[5.745, 3.848, 8.956], [6.315, 2.05, 0.626]], "O": [[7.666, 5.528, 3.644], [5.701, 1.186, 5.05], [4.006, 4.836, 8.966], [3.864, 6.583, 5.488], [7.133, 5.145, 8.639], [4.938, 7.036, 7.947], [6.706, 10.791, 7.894], [7.42, 9.694, 10.442], [2.036, 9.491, 8.631], [1.76, 4.137, 4.302], [3.987, 9.064, 6.595], [0.63, 6.429, 4.938], [7.995, 1.265, 0.737], [2.366, 6.93, 7.86], [9.874, 10.376, 7.7], [0.516, 2.666, 6.522], [7.661, 3.097, 5.895], [6.342, 8.003, 6.049], [10.848, 8.034, 8.346], [3.392, 0.857, 8.361], [1.512, 5.354, 9.9], [4.112, 5.322, 2.944], [8.652, 7.953, 0.955], [2.358, 4.297, 6.73], [0.19, 1.143, 9.721], [0.376, 7.496, 10.892], [5.666, 3.95, 4.273], [0.93, 0.515, 7.49], [5.308, 4.581, 6.921], [2.174, 2.828, 8.795], [9.968, 4.164, 4.957], [2.781, 8.415, 3.998], [7.634, 9.998, 3.74], [9.779, 2.851, 10.986], [1.045, 8.728, 5.935], [7.228, 3.168, 10.143], [8.114, 8.336, 8.096], [10.028, 9.985, 10.383], [4.794, 10.176, 4.152], [3.317, 7.684, 10.227], [4.831, 3.359, 10.62], [0.349, 0.991, 1.168], [6.318, 6.42, 1.274], [9.662, 5.594, 9.81], [6.379, 3.674, 1.695], [1.142, 3.61, 1.881], [7.916, 1.612, 3.619], [2.66, 1.367, 3.228], [9.162, 7.941, 4.334], [5.681, 2.273, 7.914], [2.935, 5.247, 0.737], [3.767, 2.428, 5.784], [5.861, 7.317, 3.779], [9.397, 1.173, 6.162], [10.92, 10.108, 4.351], [2.508, 2.447, 0.115], [10.688, 1.9, 3.707], [5.556, 0.872, 10.369], [4.62, 9.643, 9.308], [2.564, 0.345, 5.793], [5.326, 9.082, 0.964], [8.85, 0.903, 9.266], [11.06, 5.406, 7.398], [7.948, 6.131, 6.386], [9.56, 10.455, 1.639], [10.873, 8.424, 2.466], [5.656, 1.006, 2.115], [2.525, 8.541, 1.261], [1.471, 6.565, 2.5], [6.581, 7.281, 9.799], [9.669, 3.144, 8.279], [2.822, 10.892, 10.926]], "Ta": [[0.975, 8.066, 4.09], [2.317, 2.028, 7.005], [5.809, 3.033, 5.823], [9.161, 2.4, 4.792], [0.573, 9.533, 7.503], [2.293, 4.928, 2.664], [6.859, 6.946, 7.829], [0.532, 4.633, 5.738], [4.57, 8.369, 4.912], [9.832, 0.839, 0.111], [9.492, 9.634, 3.357], [8.181, 10.121, 8.82], [3.586, 5.685, 7.109], [7.587, 7.03, 4.791], [0.132, 6.294, 9.039], [5.999, 5.202, 2.705], [6.788, 8.04, 0.346], [10.278, 1.372, 7.875]], "Ti": [[6.512, 0.37, 3.591], [3.716, 9.333, 0.102], [3.562, 8.451, 8.281], [1.028, 1.942, 2.557], [8.959, 3.846, 9.777], [3.72, 0.773, 4.59], [10.234, 8.719, 0.623], [5.136, 0.308, 8.751], [2.91, 4.024, 10.321], [2.119, 7.004, 0.393], [2.089, 1.192, 9.988]]}}, "run_times": ["melt and quench on the learned potential PET-MAD-S 1.6 (with VASP's single points, to correct its pressure), 6 runs (100 to 103 atoms): 5,015 to 8,744 s each on 4 vCPUs (AMD EPYC, Intel Xeon).", "r²SCAN+rVV10 relaxation in VASP, 6 runs (100 to 103 atoms): 326 to 3,262 s each on 16 vCPUs (AMD EPYC, Intel Xeon).", "r²SCAN response to a field in VASP, 4 runs (100 to 103 atoms): 2,190 to 3,337 s each on 16 vCPUs (AMD EPYC).", "r²SCAN response to a field in VASP (again, by damped steps, as the Born charges had missed their sum rule), 2 runs (103 atoms): 3,954 to 5,090 s each on 16 vCPUs (AMD EPYC).", "r²SCAN+rVV10 force constants in VASP, 4 runs (100 to 103 atoms): 687 to 1,165 s each on 16 vCPUs (AMD EPYC, Intel Xeon).", "r²SCAN+rVV10 elastic constants in VASP, with no result, 2 runs: 1,824 to 1,951 s each on 16 vCPUs (AMD EPYC, Intel Xeon).", "HSE06 levels in VASP, 4 runs (100 to 103 atoms): 194 to 401 s each on 16 vCPUs (AMD EPYC, Intel Xeon).", "r²SCAN optical spectrum in VASP, 4 runs (100 to 103 atoms): 783 to 1,024 s each on 16 vCPUs (AMD EPYC, Intel Xeon).", "r²SCAN+rVV10 elastic constants in VASP, 4 runs (100 to 103 atoms): 1,334 to 1,736 s each on 16 vCPUs (AMD EPYC)."]}